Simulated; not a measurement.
{"formula": "Cs2Pt(CN)4Br2", "space_group": "C2/c", "property": "elastic stiffness", "method": {"name": "r²SCAN, from the stresses under strains of about 1% with the atoms relaxed, at 0 K", "program": "dft", "known_error": "In our tests of r²SCAN on semiconductors and insulators without moments, the bulk modulus was typically 6% from the measured one (167 crystals), and the shear modulus 4%, mostly too high (57)."}, "notes": ["The constants are the independent ones, in Voigt's notation, with x along a and y in the plane of a and b.", "The values leave out spin–orbit coupling.", "The remaining notes are on the crystal's structure and ground state.", "In our tests on compounds of Rh, Ir, Pd, Pt or Au with oxygen or a halogen, the gap in r²SCAN was typically 30 to 50% narrower than HSE06's, which may itself be too wide.", "With spin–orbit coupling a gap in r²SCAN is usually too narrow, so it needn't be nearer the real one than the gap without."], "caution": "Some of these results are doubtful; see the notes after them.", "values": {"bulk_modulus_GPa": null, "shear_modulus_GPa": null, "young_modulus_GPa": null, "poisson_ratio": null, "elastically_stable": null, "elastic_constants_GPa": {"C11": 22.2, "C12": 8.1, "C13": 1.9, "C22": 17.0, "C23": 8.0, "C33": 16.2, "C44": 5.7, "C55": 1.7, "C66": 1.9, "C15": 1.0, "C25": 2.4, "C35": 4.1, "C46": 3.0}, "density_g_per_cm3": 3.8}, "structure": {"cell": {"a": 18.76, "b": 7.182, "c": 12.767, "beta": 132.6}, "sites": [["Cs", "8f", 0.1859, 0.4918, 0.0389], ["Pt", "4a", 0, 0, 0], ["C", "8f", 0.0643, 0.1699, 0.6673], ["C", "8f", 0.1182, 0.0196, 0.5274], ["N", "8f", 0.1046, 0.2676, 0.7649], ["N", "8f", 0.1875, 0.0363, 0.5458], ["Br", "8f", 0.0707, 0.2779, 0.1615]], "relaxed_in": "r²SCAN", "starting_structure": "a calculated one from the Open Quantum Materials Database"}, "ground_state": {"method": "r²SCAN", "program": "dft", "energy_above_hull_meV_per_atom": 331, "magnetic_order": "none"}, "notes_on_the_results": {"notes": ["Hill's mean would give a bulk modulus of 7.4 GPa and a shear modulus of 2.5 GPa. Those may be far off, and don't count as results, since a strain in the proportions ε₄ = −0.5, ε₆ = 1 costs too little to tell whether the crystal is mechanically stable."]}, "run_times": {"this_property": ["r²SCAN relaxation in a fixed cell for the elastic constants, 9 runs (26 atoms, 36 k-points): from 16 s to 49 s (both of those: 5 steps) on 16 vCPUs, summing to 3.6 min."]}}